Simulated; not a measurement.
{"formula": "MnRuIr6", "space_group": "P-6m2", "property": "electric field gradients and quadrupole couplings", "method": {"name": "r²SCAN", "program": "dft", "known_error": "In our tests on 74 crystals, none a known magnet or with a U, 83 quadrupole couplings lay typically 10% from the measured ones, but small ones can be far off, and in four salts with nearly degenerate d orbitals Fe's Mössbauer splittings were mostly 1.6 to 3 times too large."}, "notes": ["Spin–orbit coupling is left out, which can move the gradients at and beside Ir. In our tests it moved some heavy elements' by next to nothing, and Bi's in Bi₂Se₃ by over half.", "The gradients are those of the magnetic state, whose order, uneven filling of the orbitals or slight distortion can give a site a gradient or an asymmetry that the structure's symmetry forbids. An NQR line leaves out the hyperfine field of that order, which would split it.", "The remaining notes are on the crystal's structure and ground state.", "r²SCAN can give a metal moments that are too large, or that the real one lacks, and can choose the wrong order."], "caution": "Some of these results are doubtful; see the notes after them.", "structure": {"cell": {"a": 5.45, "c": 4.354}, "sites": [["Mn", "1a", 0, 0, 0], ["Ru", "1d", "1/3", "2/3", 0.5], ["Ir", "3j", 0.4979, 0.5021, 0], ["Ir", "3k", 0.8332, 0.1668, 0.5]], "relaxed_in": "r²SCAN", "starting_structure": "a calculated one from the Open Quantum Materials Database"}, "values": {"sites": null}, "ground_state": {"method": "r²SCAN", "program": "dft", "energy_above_hull_meV_per_atom": 19, "magnetic_order": "antiferromagnetic"}, "notes_on_the_results": {"notes": ["The gradients are for atoms at rest. Vzz is the tensor's principal value of largest size, in 10²¹ V/m², and η its asymmetry. C_Q is the size of eQVzz/h, for ¹⁹¹Ir, which has spin 3/2 and Q = +816 mb (Stone, IAEA, INDC(NDS)-0833, 2021). A site's number counts its element's sites in the structure's order. None is given as a value, since a gradient at Ir didn't settle.", "At Ir1, Vzz = ±1.14 to 1.23 and η = 0.26 to 0.99, so ¹⁹¹Ir has C_Q = 22.6 to 24.2 MHz and its NQR line at 12.2 to 13.0 MHz. A coarser mesh of k-points changes it by 9%.", "The gradient at Ir2 didn't settle, since its Vzz of about +0.82 changes by 0.25 on a coarser mesh of k-points.", "By Löwdin's projections, Ir1's d orbitals hold 7.88 electrons, and dxy + dx²−y² − (dxz + dyz)/2 − dz² is −0.13, with z along the axis of Vzz. These counts move charge from anions to cations, so they compare only between sites with like neighbours, and to about 0.03 electron. A positive imbalance makes Vzz more positive, but uneven p orbitals, which aren't counted, often outweigh it.", "Vzz at other sites: Mn −0.79 (with η = 0.97, so of unsure sign), Ru +0.40. Vzz at Ru is unsure, since it changes much with the k-points.", "At another element's site that isn't called unsure, a coarser mesh of k-points may change the gradient by up to a quarter, or by 0.04 × 10²¹ V/m² where it is small.", "The remaining notes are on the crystal's structure and ground state.", "A non-collinear magnetic order, of which none was calculated, is likely to be lower."]}, "run_times": {"this_property": ["r²SCAN single point with electric field gradients, 2 runs (16 atoms, spin-polarised, 800 eV cutoff): 3.2 min (392 k-points) and 28 min (880 k-points) on 16 vCPUs.", "r²SCAN single point (16 atoms, 392 k-points, spin-polarised): 55 s on 16 vCPUs (AMD EPYC).", "Together these used 8.6 vCPU-hours."]}}